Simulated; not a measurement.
{"formula": "K2Dy(CO3)(PO4)", "space_group": "P2_1/m", "property": "relaxed structure and formation energy", "method": {"name": "r²SCAN", "program": "our DFT code", "known_error": "On compounds of trivalent lanthanides with 4f in the core in our tests, it missed measured volumes by 1.5% and five formation enthalpies by 0.1 eV per atom on average. Its competing phases and elements may have used any of our builds. Put on one zero, their energies agreed within 0.13 meV per atom in nine of ten, but about one magnetic run in fifty ended in another state."}, "notes": ["The hull is built from a list of measured and predicted phases of these elements, in the same method. Most of those were relaxed by a learned potential and then loosely by DFT, which in a few left the potential's cell as it was.", "A label such as O1 counts that element's sites, in the structure's order.", "Our list of phases has no other structure of this formula, so none was compared.", "Dy is calculated as trivalent, with its 4f electrons held in the core, so their moment and levels are left out. Its PAW file is pslibrary's, regenerated with an added f projector that was set by agreement with VASP.", "Holding 4f in the core leaves false steps in formation energy from one lanthanide to the next. In our tests against measurement, and relative to La₂O₃, the sesquioxides in plain r²SCAN are bound too weakly by 0.4 eV for each Pr, 0.25 for Nd and 0.1 for Sm, and too strongly by up to 0.1 for Tb to Er and 0.2 for Tm. Gd's and Lu's, with 4f in the valence, are 0.15 and 0.2 too weak on that scale. The steps are smaller in alloys. The energy above the hull mostly cancels these steps. A frozen 4f shell overstates the lanthanides' contraction. In our r²SCAN tests against measured cells, insulators' volumes were typically 2% too large with Pr or Nd and 1 to 2% too small with Dy to Tm, against 0.5% too large with Y, La or Lu.", "The gap in r²SCAN is usually too narrow, but the 4f levels that are left out, above all Pr's and Tb's, can really lie inside a wide gap, and make the real one narrower still."], "values": {"formation_energy_eV_per_atom": -2.57, "energy_above_hull_meV_per_atom": 56, "band_gap_eV": 5.09, "gap_is_direct": false, "least_direct_gap_eV": 5.14, "density_g_per_cm3": 3.3, "volume_Å3_per_atom": 16.6, "magnetic_order_without_4f_moments": "none", "dimensions_of_bonding": 3, "is_polar": false, "nearest_neighbours_Å": {"C–O": 1.25, "P–O": 1.54, "Dy–O": 2.25, "K–O": 2.59}, "neighbours": {"K": "6 O at 2.59 to 3.01 Å [1 more O at 3.38 Å]", "Dy": "6 O at 2.25 to 2.34 Å", "C": "3 O (1 at 1.25, 1 at 1.30 and 1 at 1.32 Å)", "P": "4 O (2 at 1.54 and 2 at 1.55 Å)", "O1 and O3": "1 C at 1.30 to 1.32 Å, 1 Dy at 2.26 to 2.34 Å and 2 K at 2.59 to 2.62 Å", "O2": "1 C at 1.25 Å and 2 K at 2.59 Å", "O4 and O5": "1 P at 1.55 Å, 1 Dy at 2.25 Å and 2 K at 2.83 to 2.93 Å", "O6": "1 P at 1.54 Å, 1 Dy at 2.27 Å and 1 K at 3.01 Å"}, "shortest_distances_of_other_pairs_Å": {"K–K": 3.26, "K–Dy": 3.62}, "lowest_mixture_of_other_formulas": [{"formula": "K3Dy(PO4)2", "space_group": "P2_1/m", "share_of_atoms": 0.583, "formation_energy_eV_per_atom": -2.834, "structure_is_by_analogy": true}, {"formula": "KDy(CO3)2", "space_group": "C2/c", "share_of_atoms": 0.417, "formation_energy_eV_per_atom": -2.336, "structure_is_from": "the Materials Project"}], "energy_above_that_mixture_meV_per_atom": 56}, "structure": {"cell": {"a": 5.631, "b": 7.076, "c": 10.003, "beta": 90.34}, "sites": [["K", "4f", 0.2586, 0.0194, 0.2159], ["Dy", "2e", 0.2031, 0.25, 0.6212], ["C", "2e", 0.2555, 0.25, 0.893], ["P", "2e", 0.7108, 0.25, 0.4336], ["O", "2e", 0.046, 0.25, 0.8373], ["O", "2e", 0.2895, 0.25, 0.0162], ["O", "2e", 0.432, 0.25, 0.8073], ["O", "2e", 0.4353, 0.25, 0.4389], ["O", "2e", 0.8109, 0.25, 0.5786], ["O", "4f", 0.2023, 0.5705, 0.638]], "relaxed_in": "r²SCAN", "before_relaxation": {"source": "a calculated one from the Materials Project", "space_group": "P2_1/m", "cell": {"a": 5.841, "b": 7.146, "c": 9.992, "beta": 91.93}, "sites": [["K", "4f", 0.2471, 0.0114, 0.2212], ["Dy", "2e", 0.2194, 0.25, 0.632], ["C", "2e", 0.271, 0.25, 0.9067], ["P", "2e", 0.7108, 0.25, 0.4309], ["O", "2e", 0.0667, 0.25, 0.846], ["O", "2e", 0.3016, 0.25, 0.0316], ["O", "2e", 0.4444, 0.25, 0.8234], ["O", "2e", 0.4484, 0.25, 0.4584], ["O", "2e", 0.8479, 0.25, 0.5687], ["O", "4f", 0.2299, 0.5703, 0.6476]]}}, "notes_on_the_results": {"notes": ["DFT reaches this structure both by itself and after a learned potential has taken the relaxation's first steps. No distortion of lower symmetry was looked for, except any that an order of spins or orbitals brings, so the crystal may be unstable against one.", "Through its 6 O, Dy shares an edge with 1 C, and corners with 4 P. Through its 3 O, C shares an edge with 1 Dy. Through its 4 O, P shares corners with 4 Dy. That count leaves out K.", "The formation energy is relative to bcc K, hcp Dy (taken without spin, though weak 5d moments would lower that metal by about 20 meV per atom in r²SCAN with 4f frozen), graphite, black P (measured enthalpies usually start from red P or else from white P, which lies higher) and O₂ molecules.", "No moments survive from a start with parallel spins.", "The band gap is indirect, from the zone-boundary point k = (0.5, 0, 0) to Γ. The least direct gap lies at Γ. Here k is in the reciprocal axes of the conventional cell."]}, "run_times": {"relaxation_and_ground_state": ["The learned potential PET-OMat, first guess at the structure, which DFT may not use (24 atoms): 12 s on 4 vCPUs (Intel Xeon).", "Our DFT code, r²SCAN single point, 3 runs (24 atoms): from 27 s (24 k-points, spin-polarised) to 93 s (96 k-points) on 4 vCPUs, summing to 2.5 min.", "Our DFT code, r²SCAN relaxation, 2 runs (24 atoms): 20 s (18 k-points, 6 steps) and 41 s (24 k-points, 7 steps) on 4 vCPUs (Intel Xeon).", "Our DFT code, r²SCAN single point with band energies, 2 runs (24 atoms, 24 k-points): 19 s (bands at 21 k-points) and 40 s (bands at 62 k-points) on 4 vCPUs (Intel Xeon).", "Together these used 19 vCPU-minutes."]}}